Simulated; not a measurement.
{"formula": "Al10Si2O19", "space_group": "Pm", "property": "Seebeck coefficient against doping and temperature", "of": {"carriers": "electrons"}, "method": {"name": "Boltzmann equation at a constant relaxation time, on r²SCAN's bands with spin–orbit coupling", "program": "The DFT code and BoltzTraP2 26.3.1", "known_error": "In our only tests with gaps over 1 eV in r²SCAN, on three oxides and TiCoSb, whose gaps reach 2.2 eV, it fell short of all 14 measured coefficients, typically by a third. Our checks add no k-points between the lines that a note describes, so a value can occasionally be off by several times what they show, above all where many bands cross near an edge, as in a supercell."}, "notes": ["Each mass is that of one parabolic band with as many electrons and the same conductivity or Seebeck coefficient.", "The values without an axis are for grains of all orientations side by side. In so low a symmetry the axes are the conductivity's principal ones, which are found anew at each doping and temperature.", "While one sign of carrier conducts, the coefficient depends on how the relaxation time changes with energy, and not on its length. The second set of values has scattering in proportion to the density of states, which in doped crystals missed measurements by more, nearly always falling short, and sometimes had the wrong sign.", "The highest power factor is sought among the dopings of 10¹⁷ to 10²¹ per cm³ that give the coefficient the carriers' own sign, and leave the Fermi level within 0.5 eV of the gap.", "Doping only moves the Fermi level in the static crystal's bands, which is crude at 10²¹ per cm³. Phonon drag and polarons are left out, and whether the crystal can be so doped or so heated isn't calculated.", "The remaining notes are on the crystal's structure and ground state.", "The gap in r²SCAN is typically 20 to 30% too narrow, by our tests."], "caution": "Some of these results are doubtful; see the notes after them.", "structure": {"cell": {"a": 7.446, "b": 2.896, "c": 16.071, "beta": 90.77}, "sites": [["Al", "1a", 0, 0, 0], ["Al", "1a", 0.0021, 0, 0.4744], ["Al", "1a", 0.0975, 0, 0.2963], ["Al", "1a", 0.1961, 0, 0.7312], ["Al", "1a", 0.5888, 0, 0.0204], ["Al", "1a", 0.6997, 0, 0.3159], ["Al", "1b", 0.3169, 0.5, 0.8974], ["Al", "1b", 0.3697, 0.5, 0.4115], ["Al", "1b", 0.8456, 0.5, 0.1585], ["Al", "1b", 0.8623, 0.5, 0.6374], ["Si", "1a", 0.4932, 0, 0.5828], ["Si", "1a", 0.693, 0, 0.8464], ["O", "1a", 0.1811, 0, 0.9324], ["O", "1a", 0.2323, 0, 0.4566], ["O", "1a", 0.347, 0, 0.6514], ["O", "1a", 0.4783, 0, 0.858], ["O", "1a", 0.5186, 0, 0.3842], ["O", "1a", 0.6947, 0, 0.6243], ["O", "1a", 0.7127, 0, 0.1102], ["O", "1a", 0.78, 0, 0.9413], ["O", "1a", 0.9135, 0, 0.3719], ["O", "1a", 0.986, 0, 0.6801], ["O", "1a", 0.9796, 0, 0.2033], ["O", "1b", 0.213, 0.5, 0.7909], ["O", "1b", 0.2241, 0.5, 0.3146], ["O", "1b", 0.469, 0.5, 0.9965], ["O", "1b", 0.4888, 0.5, 0.5296], ["O", "1b", 0.6991, 0.5, 0.2562], ["O", "1b", 0.7496, 0.5, 0.8023], ["O", "1b", 0.9376, 0.5, 0.5295], ["O", "1b", 0.9916, 0.5, 0.0575]], "relaxed_in": "r²SCAN", "starting_structure": "a calculated one from the Materials Project"}, "values": {"net_doping_per_cm3": [1e+18, 1e+19, 1e+20, 1e+21], "seebeck_coefficient_microvolt_per_K": {"300 K": [-436, -243, -83, null], "600 K": [-520, -323, -137, null], "900 K": [-563, -365, -173, null]}, "seebeck_coefficient_with_scattering_by_density_of_states_microvolt_per_K": {"300 K": [-384, -195, -68, null], "600 K": [-482, -287, -117, null], "900 K": [-533, -336, -151, null]}, "seebeck_coefficient_by_axis_microvolt_per_K": {"best conducting": {"300 K": [-446, -253, -90, null], "600 K": [-532, -334, -147, null], "900 K": [-576, -379, -186, null]}, "second": {"300 K": [-440, -248, -84, null], "600 K": [-520, -323, -133, null], "900 K": [-556, -358, -161, null]}, "third": {"300 K": [-394, -198, -17, null], "600 K": [-451, -252, -56, null], "900 K": [-484, -285, -85, null]}}, "conductivity_over_relaxation_time_1e18_per_ohm_m_s": {"300 K": [0.043, 0.43, 3.8, null], "600 K": [0.039, 0.39, 3.6, null], "900 K": [0.036, 0.36, 3.4, null]}, "conductivity_over_relaxation_time_by_axis_1e18_per_ohm_m_s": {"best conducting": {"300 K": [0.067, 0.67, 6.6, null], "600 K": [0.066, 0.66, 6.5, null], "900 K": [0.065, 0.65, 6.4, null]}, "second": {"300 K": [0.042, 0.42, 3.9, null], "600 K": [0.039, 0.39, 3.6, null], "900 K": [0.035, 0.35, 3.3, null]}, "third": {"300 K": [0.021, 0.19, 0.85, null], "600 K": [0.012, 0.11, 0.65, null], "900 K": [0.0078, 0.074, 0.49, null]}}, "fermi_level_above_the_conduction_band_bottom_eV": {"300 K": [-0.07, 0.0, 0.11, null], "600 K": [-0.19, -0.07, 0.09, null], "900 K": [-0.33, -0.15, 0.06, null]}, "conductivity_mass_in_electron_masses": {"300 K": [0.65, 0.66, 0.75, null], "600 K": [0.72, 0.73, 0.79, null], "900 K": [0.78, 0.79, 0.83, null]}, "seebeck_mass_in_electron_masses": {"300 K": [0.64, 0.64, 0.62, null], "600 K": [0.61, 0.61, 0.58, null], "900 K": [0.57, 0.57, 0.54, null]}, "highest_power_factor_over_relaxation_time_1e10_W_per_m_K2_s": {"300 K": 3.2, "600 K": 6.9, "900 K": 10}, "doping_at_that_power_factor_per_cm3": {"300 K": 4e+19, "600 K": 7e+19, "900 K": 1e+20}, "seebeck_coefficient_at_that_power_factor_microvolt_per_K": {"300 K": -146, "600 K": -163, "900 K": -167}, "gap_of_these_bands_eV": 4.68}, "ground_state": {"method": "r²SCAN", "program": "dft", "energy_above_hull_meV_per_atom": 75, "magnetic_order": "none"}, "notes_on_the_results": {"notes": ["The bands have a gap of 4.68 eV, against a gap of 4.68 eV without spin–orbit coupling.", "The sums count the calculated bands' states within 1.2 eV of the band edges, with BoltzTraP2's limit on the Fermi function's argument (fd._FD_XMAX) set to 60. For the second set, our script finds the mean squared velocity at each energy in bins of 0.005 meV, on up to eight randomly shifted k-meshes.", "BoltzTraP2 interpolated the bands from 624 k-points that symmetry leaves distinct, and misses further points near the edges by about 1 meV. The crystal's lattice planes lie up to 16.1 Å apart, so each k-point near a band edge was put on a line of 16 across the zone, at right angles to those planes. As a check, the sums were repeated with lines of half as many, and with a Fourier series that is smoother from one line to the next, each time with other random shifts. That changes the given tables of Seebeck coefficients and conductivities by 1% or less, with a coefficient's size taken as at least 86 μV/K and at most 500.", "A null Seebeck coefficient at one doping is where the Fermi level would lie over 0.5 eV beyond the gap, which wasn't calculated.", "The remaining notes are on the crystal's structure and ground state.", "Learned potentials relaxed some other structures of this formula and put them higher, and DFT didn't calculate them, so one may still be lower."]}, "run_times": {"this_property": ["r²SCAN+SOC single point with band energies, 3 runs (31 atoms, 30 k-points): from 50 s (bands at 39 k-points) to 73 s (bands at 85 k-points) on 16 vCPUs (AMD EPYC), summing to 3.1 min.", "r²SCAN+SOC single point with band energies, 2 runs (31 atoms, 30 k-points, bands at 233 k-points): 9.0 to 11 min each on 16 vCPUs (Intel Xeon).", "BoltzTraP2, band interpolation and Boltzmann transport, 3 runs (31 atoms, 24 bands): from 52 s (320 irreducible k-points) to 90 s (624 irreducible k-points) on 4 vCPUs (Intel Xeon), summing to 3.4 min.", "Together these used 6.4 vCPU-hours."]}}